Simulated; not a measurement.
{"formula": "In5Sn2Bi5", "space_group": "C2/m", "property": "Bader charges", "method": {"name": "r²SCAN+rVV10, with Bader's analysis of the density", "program": "our DFT code", "known_error": "In our tests on over 100 crystals, our DFT code's and VASP's mean charges of an element differed by 0.01 e in the median, and by about 0.3 e at most, in perchlorates, where our DFT code's match a calculation with all the electrons."}, "notes": ["Sites are numbered by element in the order of the structure's list, and are given only where an element's atoms differ by 0.05 e or more.", "A Bader charge is not an oxidation state: in a salt it's usually smaller, and in an alloy it also counts how the atoms share the space.", "Our own script averages the atoms' charges, and gives any maximum of the density on a bond between two like atoms of a non-metal or metalloid to those atoms.", "Electrons between the atoms, as in an electride, count as an atom's unless the density has a maximum there.", "The values leave out spin–orbit coupling."], "caution": "The crystal's structure or ground state is in some doubt; see the notes after the results.", "values": {"mean_charges_e": {"In": 0.14, "Sn": 0.0, "Bi": -0.14}, "charges_of_unlike_sites_e": {"In1": 0.2, "In2": 0.08, "In3": 0.17, "Bi1": -0.09, "Bi2": -0.19, "Bi3": -0.12}, "mean_basin_volumes_Å3": {"In": 26.3, "Sn": 27.8, "Bi": 31.8}}, "structure": {"cell": {"a": 11.89, "b": 5.439, "c": 11.631, "beta": 113.09}, "sites": [["In", "2a", 0, 0, 0], ["In", "4i", 0.221, 0, 0.5503], ["In", "4i", 0.2405, 0, 0.2593], ["Sn", "4i", 0.464, 0, 0.7963], ["Bi", "2d", 0, 0.5, 0.5], ["Bi", "4i", 0.028, 0, 0.6965], ["Bi", "4i", 0.2972, 0, 0.9499]], "relaxed_in": "r²SCAN+rVV10", "starting_structure": "a calculated one from the Alexandria database"}, "ground_state": {"method": "r²SCAN+rVV10", "program": "our DFT code", "energy_above_hull_meV_per_atom": 120, "magnetic_order": "none"}, "notes_on_the_results": {"notes": ["The remaining notes are on the crystal's structure and ground state.", "Started from a learned potential's guess instead, DFT relaxes the crystal into another form, with space group C2/m and 29.80 Å³ per atom, which is 14 meV per atom lower, and which the energy above the hull doesn't count."]}, "run_times": {"this_property": ["Our DFT code, r²SCAN+rVV10 single point with Bader charges (12 atoms, 288 k-points): 21 s on 16 vCPUs (AMD EPYC)."]}}